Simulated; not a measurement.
{"formula": "Li2ZrTeO6", "space_group": "R3", "property": "refractive index and optical absorption", "method": {"name": "r²SCAN by independent particles, moved to HSE06's gap, without excitons, local fields, phonons or spin–orbit coupling", "program": "dft", "known_error": "In our tests on 54 crystals with direct gaps over 1.2 eV, it missed the refractive index measured below the gap by 3% on average, while Abbe numbers were about a quarter too high, and absorption near the edge was often only half the measured."}, "notes": ["If p, d or f levels of Te form a band edge, spin–orbit coupling mixes them, which can brighten a weak or forbidden transition, though not one that parity forbids.", "Coordinates of k are in the reciprocal axes of the conventional cell.", "The remaining notes are on the crystal's structure and ground state.", "The gap in r²SCAN is typically 20 to 30% too narrow, by our tests."], "caution": "The crystal's structure or ground state is in some doubt; see the notes after the results.", "values": {"refractive_index_at_long_wavelengths": 1.92, "electronic_permittivity": 3.69, "refractive_index_at_589_nm": 1.95, "refractive_index_at_589_nm_by_polarisation": {"across c": 1.95, "along c": 1.96}, "birefringence_at_long_wavelengths": 0.01, "birefringence_at_589_nm": 0.013, "abbe_number": 40, "onset_of_direct_absorption_at_1_per_μm_eV": 5.25, "onset_above_band_gap_eV": 0.39, "onset_of_direct_absorption_at_10_per_μm_eV": 5.57, "direct_absorption_at_589_nm_per_μm": 0, "efficiency_of_an_ideal_solar_cell_0.5_μm_thick_by_direct_absorption_percent": 0.0}, "structure": {"cell": {"a": 5.167, "c": 13.898}, "sites": [["Li", "3a", 0, 0, 0], ["Li", "3a", 0, 0, 0.5111], ["Zr", "3a", 0, 0, 0.7254], ["Te", "3a", 0, 0, 0.2211], ["O", "9b", 0.0359, 0.7083, 0.2951], ["O", "9b", 0.048, 0.3608, 0.8025]], "relaxed_in": "r²SCAN", "starting_structure": "a measured one from the Crystallography Open Database"}, "measured": ["The measured optical gap is 4.06 eV, at an unstated temperature, taken here to be of the form with space group R3 (quoted by Wang et al., Dalton Transactions, 2022).", "A measured optical gap includes the effect of vibrations, which usually narrow it, by as much as 1 eV in the widest gaps. The exciton's binding lowers it too, and only some calculations include that. It can lie above a calculated one where the gap is indirect or forbidden, or where it is read from a Tauc plot, which depends on the kind of transition that is assumed."], "ground_state": {"method": "r²SCAN", "program": "dft", "energy_above_hull_meV_per_atom": 0, "magnetic_order": "none"}, "notes_on_the_results": {"notes": ["Every transition is moved up by 1.13 eV, which makes the least direct gap 5.22 eV, as in HSE06. The band gap in HSE06 is 4.86 eV, and without phonons nothing is absorbed between the two.", "The transition across r²SCAN's least direct gap, at the zone-boundary point k = (0, 0.5, 1), is weak: its Kane energy 2|p|²/m is 0.01 eV, as a mean over polarisations (0.02 across c and 0.01 along c). The first transition at that point whose mean Kane energy is 1 eV or more lies 2.47 eV higher.", "The polarisations' onsets lie close together: their spread, from where one reaches 1 per μm to where all do, is 0.02 eV.", "Up to 12 eV, the mean ε₂, smoothed, has peaks of 5.2 at 7.7 eV and 5.0 at 10.7 eV.", "The onsets share the error of HSE06's gap. In our tests on crystals other than halides to which it gave 4 to 6 eV, HSE06 missed 14 measured band gaps by 0.4 eV on average, nearly always too narrow, and 28 edges of absorption by as much, either way.", "The remaining notes are on the crystal's structure and ground state.", "The crystal's relaxation moved far from the starting structure."]}, "run_times": {"this_property": ["HSE06 single point with band energies (10 atoms, 4×4×4 k-mesh, bands at 1 k-point): 11 s on 16 vCPUs (AMD EPYC).", "r²SCAN single point with independent-particle optics, 2 runs (10 atoms, 196 k-points): 12 s (1 k-point for the optics, 22 empty bands) and 2.0 min (31 empty bands) on 4 vCPUs (AMD EPYC).", "Together these used 12 vCPU-minutes."]}}